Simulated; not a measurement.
{"formula": "NiFe2O4", "space_group": "Imma", "property": "the band gap in LAK, TASK, mTASK or HLE17, semilocal stand-ins for a hybrid", "method": {"name": "a meta-GGA made for gaps, starting from the crystal as relaxed in r²SCAN+U (U = 2.4 eV on Ni and 2.5 eV on Fe)", "program": "VASP 6.6.1", "settings": {"functional": "LAK"}, "run_in": "LAK", "in_general": "Each meta-GGA is self-consistent on the ground state's structure and magnetic order, without spin–orbit coupling. Against measured gaps, our mean signed errors for s–p semiconductors and for insulators over 4.5 eV were: TASK +0.1 and −0.5 eV, mTASK +0.4 and +0.5, LAK −0.2 and −2.4, HLE17 −0.3 and −1.7, and r²SCAN −0.6 and −2.5. All were low for oxides with empty d shells, and TASK averaged −0.7 in oxides and fluorides. VASP gives the levels, and our own scripts find the band edges. Any check in GPAW calls Libxc through a wrapper of our own for LAK and HLE17, and makes some of its PAW files afresh.", "caveats": ["The real crystal is a cubic inverse spinel, with Ni and Fe mixed on the octahedral sites. This is an ordered model of it, in Imma, whose a and b axes lie at 45° to the cube's."]}, "structure": {"cell": {"a": 5.931, "b": 5.904, "c": 8.333}, "sites": [["Ni", "4a", 0, 0, 0], ["Fe", "4c", 0.25, 0.25, 0.25], ["Fe", "4e", 0, 0.25, 0.6211], ["O", "8h", 0, 0.0145, 0.2481], ["O", "8i", 0.2411, 0.25, 0.0095]], "relaxed_in": "r²SCAN+U (U = 2.4 eV on Ni and 2.5 eV on Fe)", "starting_structure": "a calculated one from the Materials Project"}, "values": {"band_gap_in_LAK_in_eV": 1.05, "excess_of_the_least_direct_gap_over_the_band_gap_in_LAK_in_eV": 0.21}, "notes_on_the_results": {"notes": ["Band gap in LAK, by VASP, on the structure and in the magnetic order that r²SCAN+U gave: 1.05 eV, from the top of the valence bands at Γ in the majority spin to the bottom of the conduction bands at Γ in the other. The least direct gap within one spin is 1.26 eV, at the zone-boundary point k = (0, 0, 1). Here k is in the reciprocal axes of the conventional cell.", "Band gap in r²SCAN+U itself, by our DFT code in the ground state: 1.70 eV, from the top of the valence bands at Γ in the majority spin to the bottom of the conduction bands at Γ in the other.", "Moments within atomic spheres in LAK: Ni 1.61 μB (r²SCAN+U has 1.64), Fe 3.66 to 3.91 μB (r²SCAN+U has 3.73 to 3.96)."]}, "run_times": {"this_calculation": ["VASP, LAK ground state and band-edge search, including its r²SCAN start (14 atoms, 4×4×4 k-mesh, spin-polarised): 24 min on 16 vCPUs (AMD EPYC)."]}}